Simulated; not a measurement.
{"formula": "SmRuGe", "space_group": "P4/nmm", "property": "Bader charges", "method": {"name": "r²SCAN, with Bader's analysis of the density", "program": "our DFT code", "known_error": "In our tests on ten compounds of lanthanides with 4f in the core, our DFT code's charge on the lanthanide was 0.03 to 0.08 e higher than VASP's, and no other element's differed by more."}, "notes": ["A Bader charge is not an oxidation state: in a salt it's usually smaller, and in an alloy it also counts how the atoms share the space.", "Our own script averages the atoms' charges, and gives any maximum of the density on a bond between two like atoms of a non-metal or metalloid to those atoms.", "Electrons between the atoms, as in an electride, count as an atom's unless the density has a maximum there.", "The remaining notes are on the crystal's structure and ground state.", "A real form can lie above another if it is made at high pressure or temperature. DFT can also misrank two forms, as r²SCAN puts rutile above anatase, and hcp Co above bcc.", "Sm is calculated as trivalent, with its 4f electrons held in the core, so their moment and levels are left out. Its PAW file is pslibrary's, regenerated with an added f projector that was set by agreement with VASP."], "caution": "The crystal's structure or ground state is in some doubt; see the notes after the results.", "values": {"mean_charges_e": {"Sm": 1.41, "Ru": -0.73, "Ge": -0.68}, "mean_basin_volumes_Å3": {"Sm": 20.9, "Ru": 18.3, "Ge": 22.5}}, "structure": {"origin_choice": 2, "cell": {"a": 4.298, "c": 6.689}, "sites": [["Sm", "2c", 0.25, 0.25, 0.3099], ["Ru", "2a", 0.75, 0.25, 0], ["Ge", "2c", 0.25, 0.25, 0.8031]], "relaxed_in": "r²SCAN", "starting_structure": "a calculated one from the Materials Project"}, "ground_state": {"method": "r²SCAN", "program": "our DFT code", "energy_above_hull_meV_per_atom": 33, "magnetic_order_without_4f_moments": "none"}, "notes_on_the_results": {"notes": ["The remaining notes are on the crystal's structure and ground state.", "The crystal lies 33 meV per atom above another structure of this formula, one from Alexandria in space group I4/mmm."]}, "run_times": {"this_property": ["Our DFT code, r²SCAN single point with Bader charges (6 atoms, 720 k-points): 42 s on 4 vCPUs (AMD EPYC)."]}}